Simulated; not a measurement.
{"formula": "Sr2NiIr3Ga4", "space_group": "P-4m2", "property": "Mössbauer parameters", "of": {"nucleus": "193Ir"}, "method": {"name": "r²SCAN", "program": "dft", "known_error": "These runs use's own PAW data, which differ from the ground state's."}, "notes": ["Spin–orbit coupling is left out, which can move the gradients at and beside Ir. In our tests it moved some heavy elements' by next to nothing, and Bi's in Bi₂Se₃ by over half."], "values": {"sites": {"Ir1": {"isomer_shift_mm_per_s": 0.36, "quadrupole_splitting_mm_per_s": 2.25, "Vzz_1e21_V_per_m2": 14.6, "asymmetry": 0, "Vzz_axis": "along c"}, "Ir2": {"isomer_shift_mm_per_s": 1.14, "quadrupole_splitting_mm_per_s": -2.09, "Vzz_1e21_V_per_m2": -13.6, "asymmetry": 0.03, "Vzz_axis": "along c (towards a neighbouring Ga)"}}, "mean_isomer_shift_mm_per_s": 0.88}, "structure": {"cell": {"a": 4.255, "c": 10.319}, "sites": [["Sr", "2g", 0, 0.5, 0.2449], ["Ni", "1a", 0, 0, 0], ["Ir", "1b", 0.5, 0.5, 0], ["Ir", "2g", 0, 0.5, 0.6315], ["Ga", "1c", 0.5, 0.5, 0.5], ["Ga", "1d", 0, 0, 0.5], ["Ga", "2g", 0, 0.5, 0.8786]], "relaxed_in": "r²SCAN", "starting_structure": "a calculated one from the Alexandria database"}, "ground_state": {"method": "r²SCAN", "program": "dft", "energy_above_hull_meV_per_atom": 39, "magnetic_order": "none"}, "notes_on_the_results": {"notes": ["The parameters are for atoms at rest. Velocities are for the γ ray of 73 keV. The splitting has the sign of eQVzz, for the ground level's tabulated quadrupole moment Q of +751 mb (Stone, IAEA, INDC(NDS)-0833, 2021). A site's number counts its element's sites in the structure's order.", "By Löwdin's projections in the DFT code, Ir1's d orbitals hold 8.16 electrons, and dxy + dx²−y² − (dxz + dyz)/2 − dz² is −0.17, with z along the axis of Vzz; Ir2's d orbitals hold 8.22 electrons, and dxy + dx²−y² − (dxz + dyz)/2 − dz² is +0.05, with z along the axis of Vzz. These counts move charge from anions to cations, so they compare only between sites with like neighbours, and to about 0.03 electron. A positive imbalance makes Vzz more positive, but uneven p orbitals, which aren't counted, often outweigh it.", "The isomer shift is against Ir metal, from the density at the nucleus by a straight line that is fitted to the measured shifts of 7 sites. So few sites make the known error itself unsure, and five of them are complex ions, which we calculated in salts of our own choice."]}, "run_times": {"this_property": ["r²SCAN single point with electric field gradients (10 atoms, 2,250 k-points): 4.4 min on 4 vCPUs (Intel Xeon).", "r²SCAN single point with electric field gradients on a coarser k-mesh as a check (10 atoms, 968 k-points): 1.8 min on 4 vCPUs (Intel Xeon).", "r²SCAN single point (10 atoms, 486 k-points): 45 s on 4 vCPUs (AMD EPYC).", "Together these used 28 vCPU-minutes."]}}